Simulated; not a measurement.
{"formula": "MgMoN2", "space_group": "P6_3/mmc", "property": "band gap's change with temperature", "method": {"name": "the non-adiabatic theory of Allen, Heine and Cardona, with r²SCAN's electrons and harmonic phonons from displaced atoms in a supercell, and a learned potential's thermal expansion", "program": "VASP 6.6.1, with our DFT code for the Born charges, the electronic permittivity and the expansion's effect on the gap; UPET 0.3.1 for the learned potentials; phonopy 4.13.0 to test the phonons; and our own scripts for the force constants, the longest polar waves, Fröhlich's estimate and the expansion", "known_error": "In our tests on tetrahedral group IV, III–V and II–VI semiconductors, 12 slopes near 300 K were typically 12% off measurement, mostly too gentle, and 15 zero-point shifts 40% off (most against the values in Miglio et al., arXiv:2011.12765), mostly too large in size, but other crystals may err far more: in LiH the method missed nearly all of the gap's measured fall from 0 to 300 K."}, "notes": ["Each shift, and each change of the cell, is from the static crystal, whose atoms are at rest. A band edge's shift is positive upward in energy. The edges' wave vectors are the ground state's, and a real or warm crystal may order its valleys otherwise. Excitons, spin–orbit coupling and the phonons' anharmonicity are left out.", "The thermal expansion is by the quasi-harmonic approximation to first order, in the learned potential PET-OMAD, on a structure that the potential relaxed and DFT didn't. Its strains are put on the cell that is given, and DFT gives their effect on the gap.", "Such potentials' expansions are typically 10 to 20% off measurement, and sometimes far more, and they often err on which axis expands more.", "The phonons were calculated in one supercell, of 96 atoms and with one wave vector for its electrons, and interpolated to a mesh of 30×30×8, with a correction for longer polar waves.", "Fröhlich's binding, αħω, is what the field of the polar phonons alone would give a carrier at its band edge, and is only for comparison. Its mass is the square of the mean of √m over directions and over the edge's bands, a polar phonon's energy from the edge.", "The gap at 300 K is the ground state's gap plus the shift, so it has that gap's error."], "values": {"slope_at_300_K_meV_per_K": -0.14, "zero_point_shift_meV": -93, "shift_at_300_K_meV": -113, "change_from_0_to_300_K_meV": -20, "band_gap_at_300_K_in_r²SCAN_eV": 0.73, "by_vibrations_at_a_fixed_lattice": {"slope_at_300_K_meV_per_K": -0.12, "zero_point_shift_meV": -79, "shift_at_300_K_meV": -97}, "by_thermal_expansion": {"slope_at_300_K_meV_per_K": -0.02, "zero_point_shift_meV": -14, "shift_at_300_K_meV": -16}, "valence_edge_at_a_fixed_lattice": {"at": "Γ", "slope_at_300_K_meV_per_K": -0.01, "zero_point_shift_meV": 18, "shift_at_300_K_meV": 16}, "conduction_edge_at_a_fixed_lattice": {"at": "K", "slope_at_300_K_meV_per_K": -0.13, "zero_point_shift_meV": -61, "shift_at_300_K_meV": -81}, "frohlich_coupling": {"hole": 0.28, "electron": 0.46}, "frohlich_binding_meV": {"hole": 19, "electron": 32}, "frohlich_mass_m_e": {"hole": 0.46, "electron": 0.92}, "mean_electronic_permittivity": 11.2, "mean_static_permittivity": 15.2, "mean_polar_phonon_meV": 67, "mean_phonon_meV": 57, "rms_displacement_along_one_axis_pm": {"N": {"0 K": 4.7, "300 K": 5.5}, "Mg": {"0 K": 4.6, "300 K": 5.9}, "Mo": {"0 K": 2.6, "300 K": 3.8}}, "volume_change_in_a_learned_potential_percent": {"0 K": 0.83, "300 K": 1.08}, "axes_change_at_300_K_in_a_learned_potential_percent": {"a": 0.3, "c": 0.47}}, "structure": {"cell": {"a": 2.909, "c": 10.527}, "sites": [["Mg", "2a", 0, 0, 0], ["Mo", "2c", "1/3", "2/3", 0.25], ["N", "4f", "1/3", "2/3", 0.6275]], "relaxed_in": "r²SCAN", "starting_structure": "a measured one from the Crystallography Open Database"}, "ground_state": {"method": "r²SCAN", "program": "our DFT code", "energy_above_hull_meV_per_atom": 0, "band_gap_eV": 0.84, "magnetic_order": "none"}, "notes_on_the_results": {"notes": ["A second learned potential, PET-MAD, gives its own expansion, likewise of a structure that it relaxed, which moves the gap by 0 meV at 0 K and 0 meV at 300 K, with a slope of −0.003 meV/K.", "Halving that mesh moves the shifts at 0 and 300 K by 7 and 5 meV, and the slope by 0.02 meV/K.", "In VASP's runs for the vibrations, the gap between the wave vectors of the ground state's edges is 0.87 eV before any shift.", "The remaining notes are on the crystal's structure and ground state.", "At its size, the gap in r²SCAN is typically 20 to 40% too narrow, by our tests, and can be under half the real one."]}, "run_times": {"this_property": ["Our DFT code, r²SCAN single point, 8 runs (8 atoms): from 4 s (243 k-points) to 15 s (676 k-points) on 4 vCPUs (Intel Xeon), summing to 52 s.", "Our DFT code, r²SCAN DFPT permittivity and Born charges with their ground state (8 atoms, 243 k-points, 400-point k-mesh for the field's response in a reduced basis): 94 s on 4 vCPUs (Intel Xeon).", "The learned potential PET-OMAD, relaxation, and quasi-harmonic phonons in supercells (8-atom unit cell): 1.9 min on 4 vCPUs (AMD EPYC).", "Our DFT code, r²SCAN single point with band energies, 8 runs (8 atoms, 363 k-points): from 2 s (bands at 1 k-point) to 6 s (bands at 48 k-points) on 4 vCPUs, summing to 32 s.", "The learned potential PET-MAD, relaxation, and quasi-harmonic phonons in supercells (8-atom unit cell): 1.7 min on 4 vCPUs (Intel Xeon)."]}}